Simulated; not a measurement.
{"subject": "A step of wet etching: the Si–Ge bond of Si(OSiH₃)₃–GeH₃, attacked in water by HO₂⁻, as an oxidant, with 3 further water molecules", "context": "The cluster is a free molecule that stands for one site of SiGe under its native oxide, with no lattice to hold it. The etchant is met in the SC-1 clean. Clusters and etchants are crossed systematically, so this needn't be a workable etch, and one step's rate isn't a film's etch rate.", "cluster_smiles": "[SiH3]O[Si:1](O[SiH3])(O[SiH3])[GeH3:2]", "etchant_smiles": "[O-:3][OH:4]", "numbered_atoms": "1 is the centre, 2 leaves it, and 3 or an atom like it attacks, and parts from 4. Protons on N, O, S and halogens are free to move, so the names are of the starting forms.", "total_charge": -1, "method": {"search": "A learned potential (OrbMol-v2), with a correction for the solvent that we fitted to DFT, searched at random for the complexes, intermediates and saddles, with protons passing directly or by way of the other molecules. It kept only paths on which the named etchant breaks the named bond, though a water may bind the centre too, and which leave the cluster's other bonds whole. So an attack by another of the molecules, on another bond or on a capping group may be faster. Most of that search ran on a quicker network that we taught to copy the potential, which then refined the lowest. All structures are closed shells, so no path by way of radicals, or of the solid's own electrons and holes, was searched.", "structures_and_vibrations": "B3LYP-D4 in PySCF, in a C-PCM continuum of water with SMD's radii (but at least 2 Å for metals), then converged the lowest candidates, followed each saddle downhill to both its ends by relaxations in short steps, and gave the vibrations, by differences of its forces. Its basis is def2-SVP on H to F, and def2-TZVP on heavier atoms without the main groups' f functions, with diffuse functions on N, chalcogens and halogens. Every structure, vibration and energy here is from DFT or beyond. ", "energies": "Final energies are single points by PySCF, in the def2-TZVPD basis with density fitting, in SMD's continuum of water at 25 °C, with SMD18's radii for Br and I and at least 2 Å for each metal. Elements past Kr have def2's scalar-relativistic core potentials, and there is no other relativity, no spin–orbit coupling and no counterpoise correction. The second continuum is C-PCM, with 1.2 times the van der Waals radii (1.32 Å for H, and at least 2.4 Å for metals) and no surface tensions. The values in a vacuum are on the same structures. There most ions with two or more negative charges don't bind their last electrons, which only the basis holds in. CCSD(T) is a composite estimate of its basis limit in a vacuum, with ωB97M-V's solvation energy added: Hartree–Fock in quadruple zeta, MP2's correlation extrapolated from triple and quadruple zeta (both by PySCF), and Psi4's DLPNO-CCSD(T) less its local MP2 in triple zeta, with its normal cut-offs, but for a tight one on pairs and looser ones on triples. The bases are jun-cc-pV(n+d)Z for H, B to F and Al to Cl, cc-pwCVnZ for the d block, and aug-cc-pwCVnZ less its highest diffuse shell for the heavier p block, with core potentials from Cu on. The d block's outer cores and the heavier p block's d shells are correlated, and other cores are frozen. On 14 small reactions of ours, the local approximation was 0.014 eV (0.6% of their mean size) from canonical CCSD(T) on average, and at most 0.04 eV (3%), and bound every complex a little too weakly.", "charges_and_bond_orders": "Charges, Wiberg's bond orders (both in intrinsic atomic orbitals) and frontier levels are ωB97M-V's in SMD. Atoms are numbered by their lines in that point's own structure, and angles are in degrees.", "free_energies": "A free energy adds to each method's energy the zero-point and thermal terms of a rigid rotor and harmonic oscillator, with Grimme's free-rotor entropy for soft modes, at 1 mol/L. Each state is the lowest arrangement that was found for it, with no symmetry number or entropy of conformers, so values are for one bond. Changes of conformer and of hydrogen bonds, the moves of protons away from an intermediate's centre or within the reactants' and products' complexes, and a metal's uptake of water are all taken to be fast.", "barriers_and_rates": "The barrier is the largest rise in free energy along the path, from the separate reactants, their complex, or any intermediate that is reached before that rise's top. B3LYP-D4, with estimated thermal terms, judges which minima off the path are so reached. But where such a minimum seemed deep enough to raise the barrier, and its way in lay within about 30 kJ/mol of that top, ωB97M-V at 25 °C settles it for all methods. Every method's barrier is along the path that is lowest by ωB97M-V, which needn't be its own lowest. Rates are Eyring's, with no tunnelling or recrossing. The continuum is that of pure water at 25 °C at every temperature, which is a rough stand-in for a hot or concentrated bath, and its own entropy is counted in the energy. Bringing molecules together costs a gas's entropy here, so a barrier from the separate reactants probably grows too fast with temperature, by roughly 15 kJ/mol in 100 K, and these rates give no reliable activation energy."}, "known_errors": "These calculations missed their check against measurements, in every method. On 31 measured rates of molecules in water, ωB97M-V's barriers are 13 kJ/mol (17%) off on average, which is over a hundredfold in rate. It orders 49 of 53 clearly different pairs of molecules' rates rightly, but its differences are about as far off as the measured ones are large. Against 19 etch rates of Si, Ge and their compounds, each taken as one site's barrier, it's 27 kJ/mol (30%) off, and orders only 16 of 21 clear pairs rightly, so it doesn't predict selectivities. Its 22 activation energies are 30 kJ/mol (51%) too low on average. No molecule tested an oxidation, fluoride's attack on Si, or any bond of Si or Ge but Si–O, and nothing tested HfO₂, ZrO₂, a low-k film or any III–V compound but AlN. For bonds of Ge, ωB97M-V rightly makes SiGe slower than Si in TMAH, but with a barrier 40 kJ/mol (46%) too high. That of Ge in H₂O₂ is 57 (83%) too high, which wrongly makes it slower than Si there, though it really etches far faster. In our oxidations by peroxides, ωB97M-V is on average 14 kJ/mol (about 12% of the barrier) above CCSD(T) at 100 highest saddles whose O–O is over 1.7 Å, by up to 49, but on average level with it at 292 shorter ones. So a barrier with a long O–O is probably too high, and its choice between two mechanisms with unlike O–O lengths is unreliable. The products' complex is the lowest oxidised form that was found, which may lie further steps beyond the last saddle. In our own tests, three new searches in place of the one, with an earlier and less thorough way of following them up, moved 102 barriers by 4 kJ/mol (6%) on average, 13 of them by over 10, and by at most 26. Converging and vibrating the structures again in a triple-zeta basis on every atom moved 21 smaller cases' barriers by 1.2 kJ/mol (1.4%) on average, and by at most 4. The forces leave out the grid's response. Adding it, on a finer grid, moved 34 structures' free energies by 0.3 kJ/mol on average (0.4% of a typical barrier), and by at most 3.", "separate_reactants": {"about": "The zero of every level is the cluster alone at 1 mol/L, and the etchant together with its waters at 1 mol/L, each in the continuum. The etchant's waters are arranged as in a further search, for forms with fewer hydrogen bonds, whose softer vibrations lower the free energy. ", "cluster": {"centre": "Si3", "centre's_charge": 1.56, "centre's_neighbours": [{"atoms": "Si3–Ge4", "group": "GeH₃, which leaves", "length_ang": 2.369, "bond_order": 0.91, "charge": 0.18}, {"atoms": "Si3–O2", "group": "O(Si)", "length_ang": 1.633, "bond_order": 0.73, "charge": -1.01, "hydrogen_bonds_accepted": 0, "angle_from_the_leaving_atom": 110}, {"atoms": "Si3–O5", "group": "O(Si)", "length_ang": 1.633, "bond_order": 0.73, "charge": -1.01, "hydrogen_bonds_accepted": 0, "angle_from_the_leaving_atom": 110}, {"atoms": "Si3–O7", "group": "O(Si)", "length_ang": 1.633, "bond_order": 0.73, "charge": -1.01, "hydrogen_bonds_accepted": 0, "angle_from_the_leaving_atom": 110}], "highest_filled_eV": -10.067, "lowest_empty_eV": 0.827, "imaginary_modes_counted_as_real_per_cm": ["12i"]}, "etchant_with_its_waters": {"molecules": "HO₂⁻ + 3 H₂O", "highest_filled_eV": -8.871, "imaginary_modes_counted_as_real_per_cm": ["54i"]}}, "mechanism": "oxidation in several steps", "lowest_path_found": [{"point": "the reactants' complex", "molecules": "GeSi₄H₁₂O₃ + HO₂⁻ + 3 H₂O", "free_energy_at_25_C_kJ_per_mol": {"ωB97M-V": 37.2, "PBE0-D3(BJ)": 36.4, "r²SCAN-D4": 34.9, "LC-ωPBE-D3(BJ)": 38.4, "ωB97M-V in C-PCM": 43.7}, "energy_without_thermal_terms_by_ωB97M-V_kJ_per_mol": -30.6, "centre": "Si3", "centre's_charge": 1.54, "centre's_neighbours": [{"atoms": "Si3–Ge8", "group": "GeH₃, which leaves", "length_ang": 2.371, "bond_order": 0.91, "charge": 0.18}, {"atoms": "Si3–O2", "group": "O(Si)", "length_ang": 1.645, "bond_order": 0.71, "charge": -1.0, "hydrogen_bonds_accepted": 1, "angle_from_the_leaving_atom": 111}, {"atoms": "Si3–O4", "group": "O(Si)", "length_ang": 1.631, "bond_order": 0.73, "charge": -1.0, "hydrogen_bonds_accepted": 0, "angle_from_the_leaving_atom": 113}, {"atoms": "Si3–O6", "group": "O(Si)", "length_ang": 1.638, "bond_order": 0.73, "charge": -1.0, "hydrogen_bonds_accepted": 1, "angle_from_the_leaving_atom": 110}]}, {"point": "held point 1", "what": "No lower saddle was found for this part, in which Si3–O10 forms. In its place this is the structure relaxed with Si3–O10 held apart, from which DFT falls to the bonded side when it's let go.", "force_left_on_that_bond_eV_per_ang": 0.11, "free_energy_at_25_C_kJ_per_mol": {"ωB97M-V": 47.3, "PBE0-D3(BJ)": 49.9, "r²SCAN-D4": 43.4, "LC-ωPBE-D3(BJ)": 53.6, "ωB97M-V in C-PCM": 46.6}, "energy_without_thermal_terms_by_ωB97M-V_kJ_per_mol": -32.3, "centre": "Si3", "centre's_charge": 1.55, "centre's_neighbours": [{"atoms": "Si3–Ge8", "group": "GeH₃, which leaves", "length_ang": 2.374, "bond_order": 0.9, "charge": 0.17}, {"atoms": "Si3–O2", "group": "O(Si)", "length_ang": 1.65, "bond_order": 0.7, "charge": -1.0, "hydrogen_bonds_accepted": 1, "angle_from_the_leaving_atom": 111}, {"atoms": "Si3–O4", "group": "O(Si)", "length_ang": 1.625, "bond_order": 0.74, "charge": -1.0, "hydrogen_bonds_accepted": 0, "angle_from_the_leaving_atom": 113}, {"atoms": "Si3–O6", "group": "O(Si)", "length_ang": 1.638, "bond_order": 0.73, "charge": -1.01, "hydrogen_bonds_accepted": 0, "angle_from_the_leaving_atom": 110}, {"atoms": "Si3–O10", "group": "O(O)", "length_ang": 3.366, "bond_order": 0, "charge": -0.56, "hydrogen_bonds_accepted": 2, "angle_from_the_leaving_atom": 76}]}, {"point": "intermediate 1", "what": "an adduct", "molecules": "GeSi₄H₁₃O₅⁻ + 3 H₂O", "free_energy_at_25_C_kJ_per_mol": {"ωB97M-V": 4.0, "PBE0-D3(BJ)": 13.5, "r²SCAN-D4": 1.0, "LC-ωPBE-D3(BJ)": 14.6, "ωB97M-V in C-PCM": -1.3}, "energy_without_thermal_terms_by_ωB97M-V_kJ_per_mol": -84.8, "centre": "Si3", "centre's_charge": 1.52, "centre's_neighbours": [{"atoms": "Si3–Ge8", "group": "GeH₃, which leaves", "length_ang": 2.421, "bond_order": 0.82, "charge": 0.12}, {"atoms": "Si3–O2", "group": "O(Si)", "length_ang": 1.772, "bond_order": 0.51, "charge": -1.01, "hydrogen_bonds_accepted": 1, "angle_from_the_leaving_atom": 89}, {"atoms": "Si3–O4", "group": "O(Si)", "length_ang": 1.667, "bond_order": 0.67, "charge": -1.0, "hydrogen_bonds_accepted": 0, "angle_from_the_leaving_atom": 117}, {"atoms": "Si3–O6", "group": "O(Si)", "length_ang": 1.686, "bond_order": 0.66, "charge": -1.0, "hydrogen_bonds_accepted": 0, "angle_from_the_leaving_atom": 131}, {"atoms": "Si3–O9", "group": "O(O)", "length_ang": 1.813, "bond_order": 0.51, "charge": -0.54, "hydrogen_bonds_accepted": 1, "angle_from_the_leaving_atom": 83}]}, {"point": "saddle 1", "what": "Between the two ends of its descents, Ge8–O9 forms, Si3–Ge8 breaks, O9–O10 breaks and H27 moves from O11 to O10.", "unstable_mode_per_cm": "486i", "that_mode_mostly_changes": ["O9–O10", "Ge8–O9"], "free_energy_at_25_C_kJ_per_mol": {"ωB97M-V": 44.0, "PBE0-D3(BJ)": 39.5, "r²SCAN-D4": 1.1, "LC-ωPBE-D3(BJ)": 75.9, "ωB97M-V in C-PCM": 33.7}, "energy_without_thermal_terms_by_ωB97M-V_kJ_per_mol": -37.4, "centre": "Si3", "centre's_charge": 1.64, "centre's_neighbours": [{"atoms": "Si3–Ge8", "group": "GeH₃, which leaves", "length_ang": 2.53, "bond_order": 0.59, "charge": 0.15}, {"atoms": "Si3–O2", "group": "O(Si)", "length_ang": 1.663, "bond_order": 0.68, "charge": -1.0, "hydrogen_bonds_accepted": 0, "angle_from_the_leaving_atom": 135}, {"atoms": "Si3–O4", "group": "O(Si)", "length_ang": 1.681, "bond_order": 0.65, "charge": -1.0, "hydrogen_bonds_accepted": 1, "angle_from_the_leaving_atom": 114}, {"atoms": "Si3–O6", "group": "O(Si)", "length_ang": 1.713, "bond_order": 0.58, "charge": -1.02, "hydrogen_bonds_accepted": 0, "angle_from_the_leaving_atom": 84}, {"atoms": "Si3–O9", "group": "O(O)", "length_ang": 1.715, "bond_order": 0.63, "charge": -0.57, "hydrogen_bonds_accepted": 1, "angle_from_the_leaving_atom": 71}], "other_changing_bonds": [{"atoms": "Ge8–O9", "length_ang": 2.552, "bond_order": 0.2}, {"atoms": "O9–O10", "length_ang": 1.677, "bond_order": 0.74}]}, {"point": "the products' complex", "molecules": "Si₄H₉O₄⁻ + GeH₄O + 3 H₂O", "free_energy_at_25_C_kJ_per_mol": {"ωB97M-V": -461.3, "PBE0-D3(BJ)": -444.3, "r²SCAN-D4": -457.8, "LC-ωPBE-D3(BJ)": -453.1, "ωB97M-V in C-PCM": -460.7}, "energy_without_thermal_terms_by_ωB97M-V_kJ_per_mol": -542.5, "centre": "Si3", "centre's_charge": 1.88, "centre's_neighbours": [{"atoms": "Si3–Ge8", "group": "GeH₃(O), which leaves", "length_ang": 4.076, "bond_order": 0, "charge": 0.81}, {"atoms": "Si3–O2", "group": "O(Si)", "length_ang": 1.644, "bond_order": 0.68, "charge": -1.02, "hydrogen_bonds_accepted": 0}, {"atoms": "Si3–O4", "group": "O(Si)", "length_ang": 1.641, "bond_order": 0.69, "charge": -1.02, "hydrogen_bonds_accepted": 0}, {"atoms": "Si3–O6", "group": "O(Si)", "length_ang": 1.644, "bond_order": 0.69, "charge": -1.02, "hydrogen_bonds_accepted": 0}, {"atoms": "Si3–O9", "group": "O", "length_ang": 1.584, "bond_order": 0.93, "charge": -1.03, "hydrogen_bonds_accepted": 3}], "imaginary_modes_counted_as_real_per_cm": ["44i"]}], "barrier": {"at_25_C_kJ_per_mol": {"ωB97M-V": 47.3, "PBE0-D3(BJ)": 49.9, "r²SCAN-D4": 43.4, "LC-ωPBE-D3(BJ)": 75.9, "ωB97M-V in C-PCM": 46.6}, "range_over_the_methods_kJ_per_mol": 32.5, "that_range_as_percent_of_ωB97M-V's_barrier": 69, "by_ωB97M-V_it_runs": "from the separate reactants to held point 1", "its_parts_by_ωB97M-V_kJ_per_mol": {"energy_in_a_vacuum": -62.9, "the_continuum": 30.6, "zero_point_energy": 13.2, "thermal_enthalpy": -5.8, "minus_T_times_entropy": 72.2}, "the_same_rise_by_the_structures'_B3LYP-D4_kJ_per_mol": 49.0}, "rates": [{"celsius": 25, "barrier_by_ωB97M-V_kJ_per_mol": 47.3, "log10_of_the_rate_per_second_with_1_mol_per_L_of_etchant": {"ωB97M-V": 4.5, "PBE0-D3(BJ)": 4.1, "r²SCAN-D4": 5.2, "LC-ωPBE-D3(BJ)": -0.5, "ωB97M-V in C-PCM": 4.6}, "log10_of_the_dilute_rate_constant_from_the_separate_reactants_by_ωB97M-V_L_per_mol_s": 4.5}, {"celsius": 80, "barrier_by_ωB97M-V_kJ_per_mol": 59.8, "log10_of_the_rate_per_second_with_1_mol_per_L_of_etchant": {"ωB97M-V": 4.0, "PBE0-D3(BJ)": 3.6, "r²SCAN-D4": 4.6, "LC-ωPBE-D3(BJ)": -0.2, "ωB97M-V in C-PCM": 4.1}}], "net_reaction": {"about": "That bond's reaction with the neutral reagent, between separate molecules in the continuum with no explicit water, each at 1 mol/L but for water, which is pure. The path's own products may differ from these, as by taking up water. Against eight measured equilibria, ωB97M-V's net reactions are 28 kJ/mol (109%) too favourable for the four in which HF replaces a borate's OH, and 6 (47%) off on average for the rest.", "smiles": "OO + [SiH3]O[Si]([GeH3])(O[SiH3])O[SiH3] >> O + [SiH3]O[Si](O[SiH3])(O[SiH3])[O][GeH3]", "free_energy_at_25_C_kJ_per_mol": {"ωB97M-V": -474.0, "PBE0-D3(BJ)": -453.6, "r²SCAN-D4": -466.6, "LC-ωPBE-D3(BJ)": -467.4, "CCSD(T)": -480.9, "ωB97M-V in C-PCM": -470.5}, "energy_without_thermal_terms_by_ωB97M-V_kJ_per_mol": -489.7}, "other_saddles_or_held_points": {"about": "These are the structures' own B3LYP-D4 energies, with no thermal terms, above the reactants' complex. None is on the paths above.", "list": [{"between": ["the products' complex", "an intermediate with the bond broken and a new group on the centre"], "is_a_saddle": true, "energy_kJ_per_mol": -3.6, "changing_bonds_ang": ["Ge–O 2.81", "O–O 1.59"]}, {"between": ["an intermediate with the bond broken and a new group on the centre", "an adduct"], "is_a_saddle": true, "energy_kJ_per_mol": 0.7, "changing_bonds_ang": ["Si–Ge 2.92"]}, {"between": ["the reactants' complex", "an adduct"], "is_a_saddle": true, "energy_kJ_per_mol": 28.1, "changing_bonds_ang": ["Si–O 2.27", "O–H 1.27", "O–H 1.15"]}]}, "starts_in_the_search": 7644, "doubts": ["Some of these results are doubtful; see the notes after them."], "series": ["Si–GeH₃, with GeH₃ or OSiH₃ on the centre, in which what changes is the number of OSiH₃ groups on the centre", "Si(OSiH₃)₃–GeH₃ with each etchant"], "structures_ang": {"the separate cluster": ["Si -0.483 2.704 -0.866", "O 0.263 1.235 -0.905", "Si 0.215 -0.350 -0.514", "Ge 0.981 -1.669 -2.326", "O 1.154 -0.593 0.800", "Si 1.936 0.060 2.096", "O -1.324 -0.743 -0.133", "Si -2.411 -1.137 1.043", "H -0.449 3.286 -2.228", "H -1.888 2.546 -0.420", "H 0.243 3.590 0.074", "H 2.423 -1.278 -2.706", "H 0.963 -3.164 -1.949", "H 0.078 -1.466 -3.559", "H 1.180 -0.258 3.330", "H 2.036 1.531 1.937", "H 3.291 -0.533 2.173", "H -3.071 -2.410 0.670", "H -1.714 -1.292 2.342", "H -3.423 -0.060 1.142"], "the reactants' complex": ["Si -2.288 1.605 0.454", "O -1.262 0.296 0.384", "Si -0.076 -0.345 1.327", "O -0.152 0.447 2.751", "Si 0.508 0.840 4.210", "O 1.375 -0.034 0.631", "Si 2.488 1.180 0.443", "Ge -0.374 -2.684 1.570", "O -0.285 -0.618 -2.759", "O -1.504 -1.115 -2.119", "O 1.701 -1.953 -1.682", "O -0.579 -1.314 -5.271", "O -0.403 2.002 -2.648", "H -1.503 2.861 0.455", "H -3.101 1.525 1.690", "H -3.161 1.535 -0.736", "H -0.354 0.296 5.285", "H 1.870 0.264 4.316", "H 0.575 2.315 4.314", "H 2.700 1.858 1.744", "H 3.746 0.562 -0.028", "H 1.992 2.159 -0.553", "H -1.553 -2.947 2.527", "H -0.673 -3.351 0.218", "H 0.898 -3.311 2.172", "H -1.478 -0.673 -1.247", "H 0.933 -1.448 -2.101", "H 1.798 -1.535 -0.812", "H -0.483 -1.033 -4.304", "H -1.162 -0.648 -5.664", "H -0.350 0.994 -2.665", "H 0.156 2.269 -1.904"], "held point 1": ["Si 0.336 -1.063 -3.401", "O 0.276 -0.731 -1.774", "Si 1.348 -0.672 -0.522", "O 0.741 -1.524 0.721", "Si -0.270 -1.602 2.024", "O 2.697 -1.450 -1.033", "Si 3.514 -2.877 -0.880", "Ge 1.876 1.570 0.055", "O -2.251 -0.051 -0.631", "O -1.588 0.632 0.482", "O -3.127 3.586 2.117", "O -1.651 3.106 -0.211", "O -3.355 0.799 2.348", "H 1.270 -0.127 -4.070", "H 0.790 -2.457 -3.614", "H -1.035 -0.885 -3.925", "H 0.279 -2.692 2.875", "H -0.246 -0.352 2.813", "H -1.638 -1.985 1.622", "H 4.708 -2.802 -1.751", "H 3.927 -3.075 0.530", "H 2.650 -4.005 -1.304", "H 1.313 2.549 -0.993", "H 1.293 1.937 1.431", "H 3.406 1.761 0.114", "H -1.583 2.111 0.040", "H -3.264 2.632 2.315", "H -1.483 -0.371 -1.143", "H -0.735 3.406 -0.301", "H -2.575 3.559 1.302", "H -2.646 0.674 1.618", "H -2.979 0.399 3.146"], "intermediate 1": ["Si -0.880 1.938 -2.197", "O -0.605 0.608 -1.275", "Si 0.111 0.465 0.339", "O 0.677 2.033 0.336", "Si 1.535 3.114 1.215", "O 1.285 -0.615 -0.209", "Si 1.956 -0.906 -1.682", "Ge -2.110 0.095 1.228", "O 0.615 0.080 2.038", "O 2.069 0.095 2.253", "O -0.498 -3.612 -0.223", "O -1.754 -1.784 -2.001", "O 0.057 -2.594 2.356", "H -1.660 2.969 -1.467", "H -1.671 1.500 -3.376", "H 0.378 2.557 -2.687", "H 1.195 3.056 2.658", "H 2.993 2.900 1.045", "H 1.195 4.467 0.706", "H 2.352 0.358 -2.353", "H 1.049 -1.661 -2.576", "H 3.174 -1.719 -1.444", "H -3.018 1.269 0.773", "H -2.784 -1.182 0.673", "H -2.263 0.015 2.768", "H 2.371 -0.410 1.469", "H -0.921 -2.928 -0.786", "H -0.341 -3.187 0.648", "H -1.363 -0.905 -1.783", "H -2.661 -1.731 -1.665", "H -0.731 -2.660 2.916", "H 0.246 -1.625 2.304"], "saddle 1": ["Si -1.812 -1.713 -1.082", "O -1.273 -0.790 0.156", "Si -0.119 0.302 0.647", "O -0.492 1.838 0.074", "Si -1.453 3.003 0.755", "O -0.779 0.499 2.215", "Si -1.923 -0.323 3.057", "Ge 2.088 0.153 1.874", "O 1.115 -0.114 -0.469", "O 0.601 -0.259 -2.059", "O 1.899 -2.251 -3.334", "O 2.252 -2.722 -0.548", "O 0.822 2.549 -2.257", "H -2.292 -0.893 -2.220", "H -2.973 -2.479 -0.554", "H -0.805 -2.694 -1.549", "H -1.568 4.084 -0.253", "H -2.805 2.479 1.061", "H -0.842 3.553 1.987", "H -1.958 0.244 4.428", "H -1.597 -1.769 3.152", "H -3.272 -0.179 2.455", "H 1.965 -0.975 2.936", "H 3.467 -0.043 1.199", "H 2.187 1.487 2.666", "H 0.762 0.673 -2.323", "H 1.421 -1.484 -2.919", "H 1.201 -2.787 -3.739", "H 2.224 -2.798 -1.524", "H 1.846 -1.842 -0.400", "H 0.392 2.406 -1.384", "H 1.719 2.847 -2.046"], "the products' complex": ["Si -2.153 -1.856 0.033", "O -0.550 -1.693 0.341", "Si 0.768 -0.712 0.277", "O 1.178 -0.387 1.833", "Si 1.058 -0.951 3.371", "O 1.989 -1.633 -0.328", "Si 2.611 -2.204 -1.738", "Ge -1.593 2.051 2.122", "O 0.519 0.608 -0.561", "O -0.964 2.516 0.485", "O 2.550 1.923 -1.683", "O -0.835 0.442 -2.835", "O -2.610 2.362 -1.750", "H -2.724 -0.597 -0.501", "H -2.347 -2.941 -0.960", "H -2.852 -2.219 1.289", "H 1.685 0.042 4.274", "H 1.765 -2.250 3.500", "H -0.364 -1.135 3.748", "H 3.039 -1.080 -2.608", "H 1.598 -3.014 -2.460", "H 3.782 -3.051 -1.413", "H -2.112 0.604 2.058", "H -2.719 3.055 2.402", "H -0.449 2.174 3.146", "H -0.366 1.801 0.106", "H 1.805 1.415 -1.255", "H 3.010 1.266 -2.226", "H -0.290 0.483 -1.995", "H -0.257 0.798 -3.526", "H -2.109 2.481 -0.910", "H -2.066 1.704 -2.235"]}, "notes_on_the_results": {"doubts": ["The highest point of the climb is held point 1, and no saddle, so the barrier is only a rough one."]}, "run_times": ["search by a learned potential (OrbMol-v2) plus a model of solvation (32 atoms): 798 s on 32 vCPUs (Intel Xeon).", "convergence of saddles, with the descents to their ends, by B3LYP-D4 in C-PCM water, in PySCF, 5 runs (32 atoms): 752 to 2,393 s each on 16 vCPUs (AMD EPYC, Intel Xeon).", "relaxation of the lowest candidates by B3LYP-D4 in C-PCM water, in PySCF, 3 runs (32 atoms): 872 to 1,623 s each on 16 vCPUs (AMD EPYC, Intel Xeon).", "vibrations by B3LYP-D4 in C-PCM water, in PySCF, 5 runs (32 atoms): 1,238 to 1,636 s each on 32 vCPUs (AMD EPYC).", "def2-TZVPD single points in PySCF, in four functionals in SMD water, and in ωB97M-V also in C-PCM and a vacuum, 8 runs (32 atoms): 789 to 1,153 s each on 8 vCPUs (AMD EPYC, Intel Xeon).", "search by a learned potential (OrbMol-v2) plus a model of solvation, 3 runs (12 to 21 atoms): 200 to 329 s each on 16 vCPUs (AMD EPYC, Intel Xeon).", "relaxation of the lowest candidates by B3LYP-D4 in C-PCM water, in PySCF, 2 runs (20 to 21 atoms): 370 to 461 s each on 8 vCPUs (AMD EPYC, Intel Xeon).", "vibrations by B3LYP-D4 in C-PCM water, in PySCF, 2 runs (20 to 21 atoms): 467 to 581 s each on 16 vCPUs (AMD EPYC).", "relaxation of the lowest candidates by B3LYP-D4 in C-PCM water, in PySCF, 3 runs (3 to 12 atoms): 17 to 139 s each on 4 vCPUs (AMD EPYC).", "vibrations by B3LYP-D4 in C-PCM water, in PySCF, 3 runs (3 to 12 atoms): 7 to 170 s each on 4 vCPUs (AMD EPYC).", "search by a learned potential (OrbMol-v2) plus a model of solvation, 2 runs (3 to 4 atoms): 10 to 60 s each on 4 vCPUs (AMD EPYC).", "def2-TZVPD single points in PySCF, in four functionals in SMD water, and in ωB97M-V also in C-PCM and a vacuum, 5 runs (3 to 21 atoms): 18 to 580 s each on 4 vCPUs (AMD EPYC, Intel Xeon)."]}